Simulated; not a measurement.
{"material": "Fm-3m ScSb(100) on P2₁/m MoTe₂(001)", "family": "joints between two conductors", "design": {"substrate": "MoTe2 P2_1/m", "film": "ScSb", "fit": 1}, "method": "One abrupt interface between two stoichiometric slabs in vacuum, at 0 K, with the film strained to the substrate. Indices are on the axes of each space group's standard setting. Each crystal was relaxed beforehand in r²SCAN+rVV10 in VASP. The learned potential PET-MAD ranked its faces and endings, and with D3 chose the arrangement, and but for magnetic metals and some other magnets set the film's thinning and inner displacements and each slab's far face, which DFT holds as they are. r²SCAN+rVV10 in our DFT code (PAW, 480 eV, dipole correction) relaxed up to 6 Å on each side of the interface, and the same atoms of each slab alone, for up to three pairs of endings. The values are those of the pair with the highest work of separation less the cost of its two cuts, which is the potential's less what the bare slabs gain in DFT.", "check_against_measurements": {"summary": "The works were compared with published values for 30 pairs. The 6 pairs of solid elements, whose values rest on estimated surface energies, were 0.27 J/m² off (root mean square), but the 24 of a metal on a carbide, nitride or boride, mostly measured as liquid drops and then raised by 28% (the median by which the solid metals' calculated surface energies exceed their liquids' measured surface tensions), were 1.3 J/m² too high on average, and their differences hardly beat predicting none (1.15 against 1.26 J/m²). The work functions of 41 faces, nearly all of elements, were 0.31 eV off, and 0.11 eV too low on average. Works between other compounds, and the distance, are unchecked. About a fifth of the library was added after this comparison: most of its magnets, ordered alloys and semimetals, every crystal of over 24 atoms, and those with Pr, Nd or a noble gas.", "properties": {"work of separation": {"bar": "missed, with an error in a change of 1.18 J/m², against a bar of 0.45 and 1.44 for predicting no change", "least_change_taken_as_resolved": "1.45 J/m²"}, "contact potential": {"bar": "missed, with an error in a change of 0.41 eV, against a bar of 0.30 and 0.82 for predicting no change", "least_change_taken_as_resolved": "0.45 eV"}}}, "warnings": ["Nothing tests how far the two crystals would react in time, or whether this interface could be grown. Other faces, endings or oxygen contents can give very different values."], "caution": "Some of these results are doubtful; see the notes after them.", "substrate": {"formula": "MoTe2", "space_group": "P2_1/m", "lattice_lengths_A": [6.331, 3.497, 14.167], "face": "(001)", "cells_in_the_ending": 1, "outer_planes_before_relaxing": "Te, Te at 0.6 Å, Mo₂ at 2.1 Å", "on_the_relaxed_bare_face": "each element's outermost atom lies at a depth of 0.0 Å for Te and 1.9 Å for Mo", "bare_work_function_eV": 4.78}, "film": {"formula": "ScSb", "space_group": "Fm-3m", "lattice_lengths_A": [5.872, 5.872, 5.872], "face": "(100)", "cells_in_the_ending": 1, "outer_planes_before_relaxing": "ScSb, ScSb at 2.9 Å", "on_the_relaxed_bare_face": "each element's outermost atom lies at a depth of 0.0 Å for Sb and 0.3 Å for Sc", "note": "The lattice lengths are the unstrained crystal's, and the bare levels the strained film's.", "bare_work_function_eV": 4.31}, "fit": "9 cells of ScSb(100) on 7 of MoTe₂(001), with [011] along [130], in 155.0 Å² and 156 atoms; the film is strained by +2.7% and −2.7% in the plane and +0.2% along its normal", "values": {"work_of_separation_J_per_m2": 0.35, "shortest_distance_across_A": 3.12, "contact_potential_eV": -0.47}, "standard_errors": {"contact_potential_eV": 0.01}, "definitions": {"work_of_separation_J_per_m2": "The energy to part the interface into two relaxed slabs, with the film still strained.", "shortest_distance_across_A": "The shortest distance between an atom of the substrate and one of the film.", "contact_potential_eV": "The film's work function less the substrate's, on the bare faces that join.", "standard_errors": "Rough allowances for tied endings, a field in a slab, charge in r²SCAN's bands or a semimetal's gap on the k-mesh. They aren't statistical, and leave out the method's own error."}, "search": ["the learned potential PET-MAD, with D3's dispersion, relaxed 32 placings of 2 pairs of endings, and has a work of separation of 0.52 J/m² for this one", "MoTe₂ ends, before relaxing and in one cell of its face, in Te, Te at 0.6 Å, Mo₂ at 2.1 Å", "ScSb ends, before relaxing and in one cell of its face, in ScSb, ScSb at 2.9 Å"], "other_endings": ["in the same DFT with MoTe₂ ending in another arrangement of the same planes, which ranks 0.00 J/m² behind: contact potential −0.44 eV and work of separation 0.35 J/m², with a bare work function of 4.75 eV for MoTe₂ and Sc–Te nearest across (its joined cell's furthest atom, of Te, moved 0.32 Å)", "another pair of endings ties with the first, in this ranking or in the potential's alone, so its values could have come first"], "bonding": "shortest distance across 3.12 Å (Sc–Te, the film's atom first); contacts within 1.17 times their covalent radii and 0.7 Å of both atoms' shortest: Sc–Te 3.2 per nm² at 3.12–3.38 Å", "structure": {"cell_A": [[-10.492, 6.331, 0.0], [-3.497, -12.662, 0.0], [0.0, 0.0, 36.0]], "symbols": "Te Te Mo Mo Te Te Te Te Mo Mo Te Te Te Te Mo Mo Te Te Te Te Mo Mo Te Te Te Te Mo Mo Te Te Te Te Mo Mo Te Te Te Te Mo Mo Te Te Te Te Mo Mo Te Te Te Te Mo Mo Te Te Te Te Mo Mo Te Te Te Te Mo Mo Te Te Te Te Mo Mo Te Te Te Te Mo Mo Te Te Te Te Mo Mo Te Te Sc Sb Sc Sb Sc Sb Sc Sb Sc Sb Sc Sb Sc Sb Sc Sb Sc Sb Sc Sb Sc Sb Sc Sb Sc Sb Sc Sb Sc Sb Sc Sb Sc Sb Sc Sb Sc Sb Sc Sb Sc Sb Sc Sb Sc Sb Sc Sb Sc Sb Sc Sb Sc Sb Sc Sb Sc Sb Sc Sb Sc Sb Sc Sb Sc Sb Sc Sb Sc Sb Sc Sb", "substrate_atoms": 84, "positions_from_the_learned_potential_A": [[-9.61, -1.29, 6.52], [-7.87, -4.43, 7.09], [-7.87, -1.95, 8.47], [-9.62, -6.0, 8.67], [-9.62, -3.53, 10.02], [-7.87, -0.33, 10.62], [-7.83, -3.05, 13.6], [-9.55, 0.13, 13.98], [-9.67, -2.33, 15.41], [-7.89, -4.66, 15.75], [-7.89, -0.81, 16.99], [-9.61, -3.82, 17.64], [-9.61, 5.04, 6.52], [-7.87, 1.9, 7.09], [-7.87, 4.38, 8.47], [-9.62, 0.33, 8.67], [-9.62, 2.8, 10.02], [-11.37, -6.66, 10.62], [-7.8, 3.29, 13.54], [-13.07, -6.11, 14.09], [-9.52, 4.06, 15.42], [-7.96, 1.67, 15.67], [-11.33, -7.07, 17.08], [-9.66, 2.49, 17.59], [-6.12, -1.29, 6.52], [-4.37, -4.43, 7.09], [-4.37, -1.95, 8.47], [-6.12, -6.0, 8.67], [-6.12, -3.53, 10.02], [-4.37, -0.33, 10.62], [-4.43, -3.02, 13.44], [-6.11, 0.13, 14.19], [-6.04, -2.34, 15.54], [-4.58, -4.7, 15.53], [-4.27, -0.86, 17.12], [-6.08, -4.05, 17.64], [-9.61, -7.62, 6.52], [-4.37, 1.9, 7.09], [-7.87, -8.29, 8.47], [-6.12, 0.33, 8.67], [-6.12, 2.8, 10.02], [-7.87, -6.66, 10.62], [-7.92, -9.41, 13.58], [-9.55, -6.24, 14.14], [-9.62, -8.7, 15.57], [-4.27, 1.62, 15.71], [-7.88, -7.18, 17.16], [-6.13, 2.19, 17.59], [-2.62, -1.29, 6.52], [-11.36, 1.9, 7.09], [-0.87, -1.95, 8.47], [-2.62, -6.0, 8.67], [-2.62, -3.53, 10.02], [-0.87, -0.33, 10.62], [-0.82, -2.95, 13.45], [-2.7, 0.13, 13.97], [-2.69, -2.35, 15.33], [-11.12, 1.69, 15.51], [-0.91, -0.77, 16.76], [-2.6, -4.12, 17.25], [-6.12, -7.62, 6.52], [-4.37, -10.76, 7.09], [-4.37, -8.29, 8.47], [-2.62, 0.33, 8.67], [-6.12, -9.86, 10.02], [-4.37, -6.66, 10.62], [-4.39, -9.25, 13.45], [-6.23, -6.22, 14.04], [-6.17, -8.66, 15.46], [-4.55, -10.97, 15.47], [-4.35, -7.14, 16.85], [-6.02, -10.29, 17.58], [-2.62, -7.62, 6.52], [-11.36, -4.43, 7.09], [-11.36, -1.95, 8.47], [-13.12, -6.0, 8.67], [-13.11, -3.53, 10.02], [-11.37, -0.33, 10.62], [-11.33, -3.07, 13.42], [-2.59, -6.12, 14.1], [-2.55, -8.66, 15.34], [-11.17, -4.64, 15.62], [-11.36, -0.76, 16.94], [-13.16, -4.05, 17.34], [-4.05, 1.76, 29.17], [-8.13, -8.09, 29.48], [-8.13, -8.1, 26.44], [-4.05, 1.75, 26.34], [-4.05, 1.76, 23.46], [-8.12, -8.08, 23.47], [-8.08, -8.06, 20.52], [-4.08, 1.76, 20.58], [-6.38, -1.76, 29.17], [-6.96, 1.05, 29.48], [-6.96, 1.05, 26.44], [-6.38, -1.76, 26.34], [-6.38, -1.75, 23.41], [-6.98, 1.06, 23.5], [-6.95, 1.09, 20.59], [-6.41, -1.72, 20.46], [-8.72, -5.28, 29.17], [-9.3, -2.46, 29.48], [-9.29, -2.47, 26.44], [-8.71, -5.28, 26.34], [-8.72, -5.28, 23.44], [-9.29, -2.45, 23.49], [-9.31, -2.49, 20.58], [-8.72, -5.31, 20.54], [-0.56, -0.35, 29.17], [-4.63, -10.2, 29.48], [-4.63, -10.21, 26.44], [-0.55, -0.36, 26.34], [-0.56, -0.35, 23.36], [-4.63, -10.19, 23.46], [-4.65, -10.2, 20.53], [-0.58, -0.36, 20.31], [-2.89, -3.87, 29.17], [-3.47, -1.06, 29.48], [-3.47, -1.06, 26.44], [-2.88, -3.87, 26.34], [-2.89, -3.86, 23.46], [-3.46, -1.05, 23.46], [-3.53, -1.04, 20.52], [-2.9, -3.84, 20.53], [-5.22, -7.39, 29.17], [-5.8, -4.57, 29.48], [-5.8, -4.58, 26.44], [-5.22, -7.39, 26.34], [-5.22, -7.39, 23.37], [-5.8, -4.57, 23.51], [-5.82, -4.54, 20.63], [-5.19, -7.35, 20.35], [-7.55, 3.87, 29.17], [-11.63, -5.98, 29.48], [-11.63, -5.98, 26.44], [-7.55, 3.86, 26.34], [-7.54, 3.88, 23.42], [-11.65, -5.98, 23.46], [-11.66, -6.0, 20.54], [-7.52, 3.89, 20.49], [-9.88, 0.35, 29.17], [-10.46, 3.16, 29.48], [-10.46, 3.16, 26.44], [-9.88, 0.35, 26.34], [-9.88, 0.36, 23.4], [-10.46, 3.18, 23.48], [-10.42, 3.16, 20.59], [-9.87, 0.33, 20.44], [-12.21, -3.17, 29.17], [-2.3, -6.68, 29.48], [-2.3, -6.69, 26.44], [-12.21, -3.17, 26.34], [-12.2, -3.16, 23.43], [-2.31, -6.67, 23.48], [-2.27, -6.67, 20.59], [-12.19, -3.14, 20.5]], "relaxed_positions_A": [[-9.61, -1.29, 6.52], [-7.87, -4.43, 7.09], [-7.87, -1.95, 8.47], [-9.62, -6.0, 8.67], [-9.62, -3.53, 10.02], [-7.87, -0.33, 10.62], [-7.86, -3.11, 13.69], [-9.57, 0.08, 14.17], [-9.64, -2.39, 15.56], [-7.88, -4.71, 15.88], [-7.92, -0.84, 17.17], [-9.65, -3.91, 17.75], [-9.61, 5.04, 6.52], [-7.87, 1.9, 7.09], [-7.87, 4.38, 8.47], [-9.62, 0.33, 8.67], [-9.62, 2.8, 10.02], [-11.37, -6.66, 10.62], [-7.83, 3.27, 13.68], [-13.08, -6.22, 14.17], [-9.62, 3.97, 15.55], [-7.89, 1.65, 15.84], [-11.41, -7.11, 17.2], [-9.69, 2.41, 17.73], [-6.12, -1.29, 6.52], [-4.37, -4.43, 7.09], [-4.37, -1.95, 8.47], [-6.12, -6.0, 8.67], [-6.12, -3.53, 10.02], [-4.37, -0.33, 10.62], [-4.47, -3.03, 13.6], [-6.15, 0.07, 14.3], [-6.15, -2.39, 15.68], [-4.53, -4.7, 15.7], [-4.31, -0.89, 17.2], [-6.1, -4.11, 17.79], [-9.61, -7.62, 6.52], [-4.37, 1.9, 7.09], [-7.87, -8.29, 8.47], [-6.12, 0.33, 8.67], [-6.12, 2.8, 10.02], [-7.87, -6.66, 10.62], [-7.93, -9.4, 13.74], [-9.61, -6.29, 14.33], [-9.67, -8.75, 15.72], [-4.37, 1.61, 15.87], [-7.87, -7.24, 17.28], [-6.15, 2.15, 17.81], [-2.62, -1.29, 6.52], [-11.36, 1.9, 7.09], [-0.87, -1.95, 8.47], [-2.62, -6.0, 8.67], [-2.62, -3.53, 10.02], [-0.87, -0.33, 10.62], [-0.84, -3.02, 13.54], [-2.69, 0.1, 14.18], [-2.65, -2.43, 15.45], [-11.24, 1.67, 15.67], [-0.91, -0.82, 16.98], [-2.62, -4.11, 17.49], [-6.12, -7.62, 6.52], [-4.37, -10.76, 7.09], [-4.37, -8.29, 8.47], [-2.62, 0.33, 8.67], [-6.12, -9.86, 10.02], [-4.37, -6.66, 10.62], [-4.42, -9.33, 13.55], [-6.21, -6.28, 14.22], [-6.11, -8.74, 15.6], [-4.39, -11.02, 15.64], [-4.36, -7.15, 17.04], [-6.02, -10.4, 17.71], [-2.62, -7.62, 6.52], [-11.36, -4.43, 7.09], [-11.36, -1.95, 8.47], [-13.12, -6.0, 8.67], [-13.11, -3.53, 10.02], [-11.37, -0.33, 10.62], [-11.36, -3.06, 13.59], [-2.64, -6.18, 14.17], [-2.65, -8.71, 15.49], [-11.37, -4.66, 15.79], [-11.4, -0.79, 17.05], [-13.2, -4.03, 17.62], [-3.99, 1.7, 29.44], [-8.07, -8.15, 29.75], [-8.07, -8.16, 26.71], [-3.99, 1.69, 26.62], [-3.98, 1.69, 23.72], [-8.06, -8.16, 23.74], [-8.02, -8.13, 20.79], [-4.0, 1.68, 20.83], [-6.32, -1.82, 29.44], [-6.9, 0.99, 29.75], [-6.9, 0.99, 26.71], [-6.32, -1.83, 26.62], [-6.32, -1.83, 23.69], [-6.9, 0.98, 23.77], [-6.86, 1.01, 20.85], [-6.34, -1.8, 20.74], [-8.65, -5.34, 29.44], [-9.24, -2.53, 29.75], [-9.23, -2.53, 26.71], [-8.65, -5.34, 26.62], [-8.64, -5.35, 23.71], [-9.23, -2.53, 23.76], [-9.24, -2.58, 20.84], [-8.64, -5.38, 20.8], [-0.49, -0.42, 29.44], [-4.57, -10.26, 29.75], [-4.57, -10.27, 26.71], [-0.49, -0.42, 26.62], [-0.49, -0.42, 23.66], [-4.56, -10.27, 23.72], [-4.59, -10.28, 20.77], [-0.5, -0.45, 20.62], [-2.83, -3.93, 29.44], [-3.41, -1.12, 29.75], [-3.41, -1.12, 26.71], [-2.82, -3.94, 26.62], [-2.82, -3.93, 23.74], [-3.4, -1.12, 23.73], [-3.46, -1.14, 20.79], [-2.82, -3.94, 20.84], [-5.16, -7.45, 29.44], [-5.74, -4.64, 29.75], [-5.74, -4.64, 26.71], [-5.16, -7.45, 26.62], [-5.16, -7.46, 23.67], [-5.73, -4.65, 23.76], [-5.74, -4.61, 20.85], [-5.12, -7.45, 20.66], [-7.49, 3.81, 29.44], [-11.57, -6.04, 29.75], [-11.57, -6.05, 26.71], [-7.49, 3.8, 26.62], [-7.48, 3.79, 23.7], [-11.57, -6.06, 23.75], [-11.58, -6.09, 20.85], [-7.45, 3.81, 20.77], [-9.82, 0.29, 29.44], [-10.4, 3.1, 29.75], [-10.4, 3.1, 26.71], [-9.82, 0.28, 26.62], [-9.81, 0.28, 23.69], [-10.4, 3.1, 23.75], [-10.35, 3.05, 20.83], [-9.78, 0.23, 20.72], [-12.15, -3.23, 29.44], [-2.24, -6.75, 29.75], [-2.24, -6.75, 26.71], [-12.15, -3.23, 26.62], [-12.14, -3.24, 23.72], [-2.24, -6.75, 23.77], [-2.19, -6.76, 20.89], [-12.11, -3.24, 20.81]], "largest_force_eV_per_A": 0.072}, "notes_on_the_results": {"warnings": ["MoTe₂ has few states at its Fermi level, which its faces, strain or doping can therefore move, and it's calculated without spin–orbit coupling."]}, "run_times": ["structure search with the learned potential PET-MAD and D3 (156 atoms): 118 s on 16 vCPUs (Intel Xeon).", "r²SCAN+rVV10 relaxation of a slab in our DFT code, 5 runs (72 to 156 atoms): 69 to 1,805 s each on 16 vCPUs (Intel Xeon).", "r²SCAN+rVV10 single point of a slab in our DFT code, 2 runs (156 atoms): 813 to 861 s each on 60 vCPUs (Intel Xeon).", "r²SCAN+rVV10 single point of a slab in our DFT code, 3 runs (72 to 84 atoms): 141 to 583 s each on 16 vCPUs (Intel Xeon)."]}